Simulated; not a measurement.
{"formula": "C12H13CuN3O6", "space_group": "P-1", "property": "relaxed structure and formation energy", "method": {"name": "r²SCAN+rVV10", "program": "dft", "known_error": "On molecular and organic crystals with hydrogen in our tests, none with a Hubbard U, it put 14 formation energies 0.1 eV per atom below their measured enthalpies, and made volumes 5% too small, on average. Its competing phases and elements may have used any of our builds. Put on one zero, their energies agreed within 0.13 meV per atom in nine of ten, but about one magnetic run in fifty ended in another state."}, "notes": ["The hull is built from a list of measured and predicted phases of these elements, in the same method. Most of those were relaxed by a learned potential and then loosely by DFT, which in a few left the potential's cell as it was.", "In our tests the cohesive energies of 22 transition metals missed by 0.4 eV per atom on average, and a compound carries its elements' errors in proportion.", "The formation energy leaves out zero-point energy, which matters with so much hydrogen.", "The cohesive energy is relative to free atoms, and not to free molecules.", "An organic compound can lie far above the hull and still keep, since its bonds change only over high barriers.", "The groups are judged by their atoms' distances, and leave out bonds to metals.", "A label such as N1 counts that element's sites, in the structure's order.", "The formation energy is relative to N₂ molecules, H₂ molecules, fcc Cu, graphite and O₂ molecules.", "Our list of phases has no other structure of this formula, so none was compared.", "r²SCAN binds monovalent Cu in oxides too weakly against divalent Cu and the metal, by about 0.1 eV for each Cu atom in our test against measurement. So it makes Cu₂O unstable against CuO and Cu, though the real one is stable.", "Without a U, the gap in r²SCAN+rVV10 of a compound with moments on an open d shell can be several times too narrow.", "r²SCAN+rVV10 can choose the wrong magnetic order, or give one to a crystal that really has none."], "caution": "Some of these results are doubtful; see the notes after them.", "structure": {"cell": {"a": 7.542, "b": 8.667, "c": 10.983, "alpha": 101.85, "beta": 103.92, "gamma": 102.77}, "sites": [["N", "2i", 0.0714, 0.1172, 0.2917], ["N", "2i", 0.2712, 0.5541, 0.037], ["N", "2i", 0.3017, 0.7496, 0.2559], ["H", "2i", 0.0752, 0.4063, 0.3157], ["H", "2i", 0.1137, 0.6139, 0.5238], ["H", "2i", 0.1166, 0.9105, 0.9513], ["H", "2i", 0.1608, 0.9946, 0.1007], ["H", "2i", 0.1382, 0.3489, 0.0895], ["H", "2i", 0.1428, 0.2339, 0.8817], ["H", "2i", 0.1761, 0.1553, 0.6592], ["H", "2i", 0.2644, 0.9086, 0.5498], ["H", "2i", 0.3379, 0.3657, 0.5711], ["H", "2i", 0.3197, 0.9754, 0.7867], ["H", "2i", 0.3844, 0.9869, 0.3705], ["H", "2i", 0.4704, 0.9046, 0.8617], ["H", "2i", 0.4715, 0.6581, 0.7019], ["Cu", "2i", 0.3801, 0.7898, 0.102], ["C", "2i", 0.1461, 0.5353, 0.3333], ["C", "2i", 0.1659, 0.6508, 0.4476], ["C", "2i", 0.2021, 0.4811, 0.1139], ["C", "2i", 0.2151, 0.5884, 0.2379], ["C", "2i", 0.2144, 0.3253, 0.8419], ["C", "2i", 0.2347, 0.2816, 0.7187], ["C", "2i", 0.2521, 0.8155, 0.4636], ["C", "2i", 0.2842, 0.4907, 0.9146], ["C", "2i", 0.3185, 0.8601, 0.3647], ["C", "2i", 0.3248, 0.4025, 0.6684], ["C", "2i", 0.3804, 0.6138, 0.8659], ["C", "2i", 0.3976, 0.5659, 0.7399], ["O", "2i", 0.083, 0.1244, 0.4066], ["O", "2i", 0.092, 0.9233, 0.7931], ["O", "2i", 0.1357, 0.8892, 0.0372], ["O", "2i", 0.2162, 0.1498, 0.2541], ["O", "2i", 0.4566, 0.9848, 0.8084], ["O", "2i", 0.4526, 0.7666, 0.9402]], "relaxed_in": "r²SCAN+rVV10", "before_relaxation": {"source": "a measured one from the Crystallography Open Database", "space_group": "P-1", "cell": {"a": 7.725, "b": 9.14, "c": 11.162, "alpha": 102.23, "beta": 104.33, "gamma": 104.71}, "sites": [["N", "2i", 0.0591, 0.1182, 0.2909], ["N", "2i", 0.2815, 0.5637, 0.0291], ["N", "2i", 0.3074, 0.7493, 0.2455], ["H", "2i", 0.0999, 0.432, 0.303], ["H", "2i", 0.1274, 0.6132, 0.492], ["H", "2i", 0.137, 0.907, 0.97], ["H", "2i", 0.137, 0.938, 0.081], ["H", "2i", 0.1656, 0.3834, 0.0801], ["H", "2i", 0.1744, 0.2668, 0.8692], ["H", "2i", 0.2068, 0.1976, 0.6677], ["H", "2i", 0.2638, 0.8795, 0.5226], ["H", "2i", 0.3481, 0.391, 0.586], ["H", "2i", 0.353, 0.994, 0.802], ["H", "2i", 0.3767, 0.9586, 0.3662], ["H", "2i", 0.464, 0.925, 0.853], ["H", "2i", 0.4647, 0.6534, 0.7054], ["Cu", "2i", 0.3901, 0.7931, 0.0953], ["C", "2i", 0.156, 0.5397, 0.3171], ["C", "2i", 0.172, 0.6475, 0.4292], ["C", "2i", 0.216, 0.4931, 0.1033], ["C", "2i", 0.2244, 0.5935, 0.2263], ["C", "2i", 0.231, 0.3443, 0.836], ["C", "2i", 0.2508, 0.3033, 0.7166], ["C", "2i", 0.2535, 0.805, 0.4479], ["C", "2i", 0.2961, 0.5029, 0.9077], ["C", "2i", 0.3203, 0.8513, 0.3534], ["C", "2i", 0.3368, 0.4198, 0.6681], ["C", "2i", 0.3872, 0.6229, 0.8614], ["C", "2i", 0.4058, 0.5775, 0.7391], ["O", "2i", 0.0246, 0.1543, 0.3808], ["O", "2i", 0.0755, 0.9638, 0.8057], ["O", "2i", 0.1398, 0.8758, 0.0309], ["O", "2i", 0.2102, 0.1501, 0.2783], ["O", "2i", 0.4447, 0.9884, 0.8133], ["O", "2i", 0.4531, 0.773, 0.9355]]}}, "values": {"formation_energy_eV_per_atom": -0.277, "energy_above_hull_meV_per_atom": 322, "cohesive_energy_eV_per_atom": 4.8, "band_gap_eV": 1.58, "gap_is_direct": true, "least_direct_gap_eV": 1.58, "density_g_per_cm3": 1.82, "volume_Å3_per_atom": 9.34, "magnetic_order": "antiferromagnetic", "kind_of_order_is_decided_in_this_method": true, "net_moment_μB_per_formula_unit": 0.0, "covalent_groups_of_non_metals_per_formula_unit": {"NO3": 1, "C12H9N2O": 1, "H2O": 2}, "dimensions_of_bonding": 0, "is_polar": false, "nearest_neighbours_Å": {"H–O": 0.98, "H–C": 1.08, "N–O": 1.23, "N–C": 1.29, "C–O": 1.32, "N–Cu": 1.93}, "neighbours": {"N1": "3 O (1 at 1.23, 1 at 1.25 and 1 at 1.28 Å)", "N2 and N3": "2 C at 1.29 to 1.38 Å (120 to 130° apart) and 1 Cu at 1.93 to 1.99 Å", "H1, H2, H5, H6, H7, H8, H9, H11 and H13": "1 C at 1.08 to 1.09 Å", "H3, H10 and H12": "1 O at 0.98 to 1.00 Å, facing 1 O at 1.61 to 1.73 Å (O–H···O 159 to 172°)", "H4": "1 O at 0.98 Å, facing 1 O at 1.82 Å (O–H···O 162°)", "Cu": "2 N at 1.93 and 1.99 Å and 3 O (2 at 1.97 and 1 at 2.23 Å) [CuN₂O₃ square pyramid]", "C1, C2, C5, C6, C7, C10 and C12": "1 H at 1.08 to 1.09 Å and 2 C at 1.38 to 1.41 Å (C–C–C 119 to 122°)", "C3 and C9": "1 H at 1.08 to 1.09 Å, 1 N at 1.29 to 1.33 Å and 1 C at 1.39 to 1.45 Å (N–C–C 115 to 122°)", "C4 and C8": "1 N at 1.36 to 1.38 Å and 2 C at 1.39 to 1.45 Å", "C11": "1 O at 1.32 Å and 2 C at 1.41 and 1.42 Å", "O1, O2 and O4": "1 N at 1.23 to 1.28 Å", "O3": "2 H at 0.98 Å (107° apart) and 1 Cu at 2.23 Å", "O5": "2 H at 0.98 and 1.00 Å (103° apart) and 1 Cu at 1.97 Å", "O6": "1 C at 1.32 Å and 1 Cu at 1.97 Å (C–O–Cu 111°)"}, "lowest_mixture_of_other_formulas": [{"formula": "(NH4)4(CO3)(HCO3)2·H2O", "space_group": "Fmm2", "share_of_atoms": 0.529, "formation_energy_eV_per_atom": -0.915, "structure_is_from": "the Materials Project"}, {"formula": "C", "share_of_atoms": 0.286}, {"formula": "NH4CH2O2N", "space_group": "Ibam", "share_of_atoms": 0.157, "formation_energy_eV_per_atom": -0.731, "structure_is_from": "the Materials Project"}, {"formula": "Cu", "share_of_atoms": 0.029}], "energy_above_that_mixture_meV_per_atom": 322}, "measured": ["The calculation began from the structure of COD 1512408 (Inorganica Chimica Acta, 2012, doi:10.1016/j.ica.2012.04.004)."], "notes_on_the_results": {"notes": ["DFT reaches this structure both by itself and after a learned potential has taken the relaxation's first steps. No distortion of lower symmetry was looked for, except any that an order of spins or orbitals brings, so the crystal may be unstable against one.", "The crystal's relaxation moved far from the starting structure.", "Its volume ends 7% smaller than in the measured structure from which it began. The calculation leaves out thermal and zero-point expansion.", "The strongest bonds, judged by their lengths, form separate CuC₁₂O₃N₂H₁₃ and NO₃ groups, and the shortest contact between those is H–O at 1.61 Å. That joins two of one kind of part, and not parts of different kinds. Between atoms other than H it is O–O at 2.61 Å.", "The band gap is direct, at the zone-boundary point k = (0.5, 0, −0.5). The conduction bands are as low at the zone-boundary point k = (0.5, 0, 0), to within 0.01 eV. Here k is in the reciprocal axes of the conventional cell."]}, "run_times": {"relaxation_and_ground_state": ["The learned potential PET-MAD, first guess at the structure, which DFT may not use (70 atoms): 61 s on 4 vCPUs (AMD EPYC).", "r²SCAN+rVV10 single point, 24 runs: from 13 s (70 atoms, 12 k-points, spin-polarised, light settings) to 57 s (140 atoms, 6 k-points, spin-polarised, light settings) on 16 vCPUs (Intel Xeon), summing to 12 min.", "r²SCAN+rVV10 relaxation, 5 runs (70 atoms, spin-polarised): from 35 s to 2.7 min (both of those: 60 k-points, 2 steps) on 16 vCPUs, summing to 6.5 min.", "r²SCAN+rVV10 single point with band energies, 3 runs (70 atoms, 60 k-points, spin-polarised): from 2.9 min (bands at 30 k-points) to 4.7 min (bands at 93 k-points) on 16 vCPUs (Intel Xeon), summing to 11 min.", "Together these used 7.9 vCPU-hours."]}}